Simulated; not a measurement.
{"formula": "AgGa", "space_group": "P-6m2", "property": "orbital make-up of the electronic states", "method": {"name": "r²SCAN, with Löwdin's projections of the states", "program": "our DFT code", "known_error": "In our tests on 61 crystals, our DFT code and VASP agreed within 0.05 eV on a centre and 1 point on a share nine times in ten, but another choice of orbitals often changes a share by 10 to 60% of itself, and typically moves a centre by 0.1 eV, or by 0.3 for an early metal's d and 0.7 for a metal's p."}, "notes": ["Our DFT code projects the states on free atoms' orbitals, made orthogonal by Löwdin's method, and our own script averages over energy, so counts and shares are approximate.", "A shell's centre is the mean energy of the middle 80% of its filled states, over all its element's atoms, and its marks are the means around their 10% and 90% points. Its count includes its share of the bonds, so a formally empty shell has one too.", "Energies are from the Fermi level, and states are counted down to −12 eV, or −17 for Ga 4s and Ga 4p. A shell may have gaps between its marks, so its centre is a mean and needn't be a level. Weight in a distant band can pull a mark far out, and the centre too.", "Densities of states are of both spins, and are converged to about 5%, except beside narrow peaks and in dips. Those at the Fermi level are averaged over about 0.1 eV, so beside a steep edge they take in its tail.", "The rest of the states lies in shells that aren't named, such as most elements' outer s, or in no orbital, as between the atoms. Most metals' empty p shells aren't projected on, so their neighbours' counts and shares take in part of that weight."], "caution": "The crystal's structure or ground state is in some doubt; see the notes after the results.", "values": {"filled_shells": {"Ag 4d": {"electrons_per_atom": 9.8, "centre_eV": -5.51, "lower_mark_eV": -6.7, "upper_mark_eV": -4.2}, "Ga 4s": {"electrons_per_atom": 1.3, "centre_eV": -6.2, "lower_mark_eV": -10.0, "upper_mark_eV": -1.3}, "Ga 4p": {"electrons_per_atom": 2.2, "centre_eV": -4.1, "lower_mark_eV": -8.6, "upper_mark_eV": -0.8}}, "states_at_the_fermi_level_per_eV_per_atom": 0.25, "mean_states_per_eV_per_atom_in_ranges_from_the_fermi_level": {"−1.5 to 0 eV": 0.28, "−0.3 to 0 eV": 0.24, "0 to 0.3 eV": 0.26, "0 to 1.5 eV": 0.31}, "shares_at_the_fermi_level_percent": {"Ga 4p": 55, "Ga 4s": 20, "Ag 4d": 11, "the rest": 13}, "states_at_the_fermi_level_per_eV_per_atom_of_its_element": {"Ag 4d": 0.055, "Ga 4s": 0.1, "Ga 4p": 0.28}}, "structure": {"cell": {"a": 2.967, "c": 4.449}, "sites": [["Ag", "1a", 0, 0, 0], ["Ga", "1d", "1/3", "2/3", 0.5]], "relaxed_in": "r²SCAN", "starting_structure": "a calculated one from the Open Quantum Materials Database"}, "ground_state": {"method": "r²SCAN", "program": "our DFT code", "energy_above_hull_meV_per_atom": 50, "magnetic_order": "none"}, "notes_on_the_results": {"notes": ["Within 1.5 eV of the Fermi level the density of states, per eV and atom and averaged over about 0.1 eV, is highest (0.34) at +0.65 eV. Within 1.5 eV of the Fermi level it is lowest (0.23) at −0.15 eV.", "The remaining notes are on the crystal's structure and ground state.", "Another structure of this formula, one built by analogy with a form of AuGa, in space group Pnma, lies 23 meV per atom below the crystal."]}, "run_times": {"this_property": ["Our DFT code, r²SCAN single point with density of states (2 atoms, 1,568 k-points, 9,375-point k-mesh for the density of states): 9 s on 4 vCPUs (AMD EPYC)."]}}